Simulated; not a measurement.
{"formula": "BaMgPdGa", "space_group": "R3m", "property": "relaxed structure and formation energy", "method": {"name": "r²SCAN", "program": "dft", "known_error": "On alloys and other crystals with few anions or none in our tests, it missed measured formation enthalpies by 0.05 eV per atom and volumes by 1.5% on average. Its competing phases and elements may have used any of our builds. Put on one zero, their energies agreed within 0.13 meV per atom in nine of ten, but about one magnetic run in fifty ended in another state."}, "notes": ["A learned potential took the relaxation's first steps, and DFT finished it. No distortion of lower symmetry was looked for, except any that an order of spins or orbitals brings, so the crystal may be unstable against one.", "The hull is built from a list of measured and predicted phases of these elements, in the same method. Most of those were relaxed by a learned potential and then loosely by DFT, which in a few left the potential's cell as it was.", "In our tests the cohesive energies of 22 transition metals missed by 0.4 eV per atom on average, and a compound carries its elements' errors in proportion.", "The states at the Fermi level are averaged over about 0.1 eV.", "Our list of phases has no other structure of this formula, so none was compared."], "structure": {"cell": {"a": 4.5, "c": 18.281}, "sites": [["Ba", "3a", 0, 0, 0], ["Mg", "3a", 0, 0, 0.1855], ["Pd", "3a", 0, 0, 0.4792], ["Ga", "3a", 0, 0, 0.7979]], "relaxed_in": "r²SCAN", "before_relaxation": {"source": "a calculated one from the Alexandria database", "space_group": "R3m", "cell": {"a": 4.516, "c": 18.399}, "sites": [["Ba", "3a", 0, 0, 0], ["Mg", "3a", 0, 0, 0.1889], ["Pd", "3a", 0, 0, 0.4807], ["Ga", "3a", 0, 0, 0.7961]]}}, "values": {"formation_energy_eV_per_atom": -0.493, "energy_above_hull_meV_per_atom": 109, "cohesive_energy_eV_per_atom": 3.17, "band_gap_eV": 0.0, "states_at_fermi_level_per_eV_per_atom": 0.71, "unenhanced_sommerfeld_coefficient_mJ_per_K2_per_mol_of_atoms": 1.67, "density_g_per_cm3": 5.25, "volume_Å3_per_atom": 26.72, "magnetic_order": "none", "dimensions_of_bonding": 3, "is_polar": true, "nearest_neighbours_Å": {"Pd–Ga": 2.61, "Mg–Pd": 2.7, "Ba–Mg": 3.39}, "neighbours": {"Ba": "4 Mg (1 at 3.39 and 3 at 3.75 Å), 4 Ga (3 at 3.54 and 1 at 3.70 Å) and 3 Pd at 3.72 Å", "Mg": "3 Pd at 2.70 Å, 3 Ga at 2.78 Å and 4 Ba (1 at 3.39 and 3 at 3.75 Å)", "Pd": "3 Ga at 2.61 Å, 3 Mg at 2.70 Å and 3 Ba at 3.72 Å", "Ga": "3 Pd at 2.61 Å, 3 Mg at 2.78 Å and 4 Ba (3 at 3.54 and 1 at 3.70 Å)"}, "lowest_mixture_of_other_formulas": [{"formula": "MgPd", "space_group": "Pm-3m", "share_of_atoms": 0.5, "formation_energy_eV_per_atom": -0.717, "structure_is_from": "the Materials Project"}, {"formula": "Ba8Ga7", "space_group": "P2_13", "share_of_atoms": 0.288, "formation_energy_eV_per_atom": -0.468, "structure_is_from": "the Materials Project"}, {"formula": "Ba5Ga6", "space_group": "P6_3/mcm", "share_of_atoms": 0.211, "formation_energy_eV_per_atom": -0.515, "structure_is_from": "the Materials Project"}], "energy_above_that_mixture_meV_per_atom": 109}, "notes_on_the_results": {"notes": ["The formation energy is relative to bcc Ba, hcp Mg, fcc Pd (ferromagnetic in r²SCAN, unlike the real metal; the moments lower that metal by about 10 meV per Pd atom) and α-Ga.", "No moments survive from a start with parallel spins."]}, "run_times": {"relaxation_and_ground_state": ["The learned potential PET-MAD, first guess at the structure, which DFT may not use (4 atoms): 9 s on 4 vCPUs (AMD EPYC).", "r²SCAN single point, 3 runs (4 atoms): from 8 s (320 k-points, light settings) to 15 s (108 k-points, spin-polarised) on 4 vCPUs (AMD EPYC), summing to 37 s.", "r²SCAN relaxation (4 atoms, 392 k-points, 6 steps): 22 s on 4 vCPUs (AMD EPYC).", "r²SCAN relaxation (4 atoms, 2,646 k-points, 3 steps): 12 s on 16 vCPUs (AMD EPYC).", "r²SCAN single point with band energies (4 atoms, 500 k-points, bands at 213 k-points): 15 s on 4 vCPUs (Intel Xeon).", "Together these used 8.7 vCPU-minutes."]}}